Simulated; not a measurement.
{"formula": "Zn4MnTe5", "space_group": "I-4", "property": "electric field gradients and quadrupole couplings", "method": {"name": "r²SCAN+rVV10", "program": "dft", "known_error": "In our tests on 74 crystals, none a known magnet or with a U, 83 quadrupole couplings lay typically 10% from the measured ones, but small ones can be far off, and in four salts with nearly degenerate d orbitals Fe's Mössbauer splittings were mostly 1.6 to 3 times too large."}, "notes": ["The gradients are for atoms at rest. Vzz is the tensor's principal value of largest size. A coupling is the size of eQVzz/h, for the isotope's tabulated quadrupole moment Q (Stone, IAEA, INDC(NDS)-0833, 2021). A site's number counts its element's sites in the structure's order.", "Spin–orbit coupling is left out, which can move the gradients at and beside Te. In our tests it moved some heavy elements' by next to nothing, and Bi's in Bi₂Se₃ by over half.", "The gradients are those of the magnetic state, whose order, uneven filling of the orbitals or slight distortion can give a site a gradient or an asymmetry that the structure's symmetry forbids. Where it makes a site's atoms differ, the largest is given. An NQR line leaves out the hyperfine field of that order, which would split it.", "The remaining notes are on the crystal's structure and ground state.", "Without a U, the gap in r²SCAN+rVV10 of a compound with moments on an open d shell can be several times too narrow.", "With spin–orbit coupling a gap in r²SCAN+rVV10 is usually too narrow, so it needn't be nearer the real one than the gap without.", "r²SCAN+rVV10 can choose the wrong magnetic order, or give one to a crystal that really has none."], "caution": "The crystal's structure or ground state is in some doubt; see the notes after the results.", "structure": {"cell": {"a": 9.679, "c": 6.128}, "sites": [["Zn", "8g", 0.0999, 0.3022, 0.5005], ["Mn", "2a", 0, 0, 0], ["Te", "2c", 0, 0.5, 0.25], ["Te", "8g", 0.1025, 0.7964, 0.7428]], "relaxed_in": "r²SCAN+rVV10", "starting_structure": "a calculated one, made by putting other elements into a structure from the Materials Project or the Crystallography Open Database and relaxing it with the learned potential PET-OMat"}, "values": {"sites": {"Zn": {"Vzz_1e21_V_per_m2": -0.28, "asymmetry": 0.62, "isotope": "67Zn", "quadrupole_coupling_size_MHz": 0.831, "highest_NQR_line_MHz": 0.234}, "Mn": {"Vzz_1e21_V_per_m2": -0.127, "asymmetry": 0.0, "Vzz_axis": "along c", "isotope": "55Mn", "quadrupole_coupling_size_MHz": 1.01, "highest_NQR_line_MHz": 0.303}, "Te1": {"Vzz_1e21_V_per_m2": 0.26, "asymmetry": 0.0}, "Te2": {"Vzz_1e21_V_per_m2": -9.41, "asymmetry": 0.1}}}, "ground_state": {"method": "r²SCAN+rVV10", "program": "dft", "energy_above_hull_meV_per_atom": 13, "magnetic_order": "antiferromagnetic"}, "notes_on_the_results": {"notes": ["By Löwdin's projections, Mn's d orbitals hold 5.36 electrons, and dxy + dx²−y² − (dxz + dyz)/2 − dz² is 0.00, with z along the axis of Vzz. These counts move charge from anions to cations, so they compare only between sites with like neighbours, and to about 0.03 electron. A positive imbalance makes Vzz more positive, but uneven p orbitals, which aren't counted, often outweigh it.", "The remaining notes are on the crystal's structure and ground state.", "The ground state's band edges weren't searched for again with spin–orbit coupling, so its gap with that may be too wide."]}, "run_times": {"this_property": ["r²SCAN+rVV10 single point with electric field gradients (20 atoms, 80 k-points, spin-polarised): 36 s on 16 vCPUs (AMD EPYC).", "r²SCAN+rVV10 single point (20 atoms, 80 k-points, spin-polarised): 43 s on 16 vCPUs (AMD EPYC).", "Together these used 21 vCPU-minutes."]}}